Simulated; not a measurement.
{"formula": "Mg5ZrAu6", "space_group": "Immm", "property": "electric field gradients and quadrupole couplings", "method": {"name": "r²SCAN", "program": "dft", "known_error": "In our tests on 74 crystals, 83 quadrupole couplings of various elements lay typically 10% from the measured ones, and within 25% four times in five, though small ones can be far off."}, "notes": ["The gradients are for atoms at rest. Vzz is the tensor's principal value of largest size. A coupling is the size of eQVzz/h, for the isotope's tabulated quadrupole moment Q (Stone, IAEA, INDC(NDS)-0833, 2021). A site's number counts its element's sites in the structure's order. The gradients are calculated with harder PAW data than usual, which can change the gradients at elements other than Au by about a tenth.", "Spin–orbit coupling is left out, which can move the gradients at and beside Au. In our tests it moved some heavy elements' by next to nothing, and Bi's in Bi₂Se₃ by over half."], "caution": "Some of these results are doubtful; see the notes after them.", "values": {"sites": {"Mg1": {"Vzz_1e21_V_per_m2": -0.97, "asymmetry": 0.24, "isotope": "25Mg", "quadrupole_coupling_size_MHz": 4.67, "highest_NQR_line_MHz": 1.39}, "Mg2": {"Vzz_1e21_V_per_m2": -0.48, "asymmetry": 0.74, "isotope": "25Mg", "quadrupole_coupling_size_MHz": 2.3, "highest_NQR_line_MHz": 0.636}, "Mg3": {"Vzz_1e21_V_per_m2": -0.22, "asymmetry": 0.25, "isotope": "25Mg", "quadrupole_coupling_size_MHz": 1.07, "highest_NQR_line_MHz": 0.317}, "Zr": {"Vzz_1e21_V_per_m2": -2.36, "asymmetry": 0.41, "isotope": "91Zr", "quadrupole_coupling_size_MHz": 10.1, "highest_NQR_line_MHz": 2.93}}}, "structure": {"cell": {"a": 4.676, "b": 6.61, "c": 14.038}, "sites": [["Mg", "2a", 0, 0, 0], ["Mg", "4i", 0, 0, 0.3315], ["Mg", "4j", 0.5, 0, 0.1674], ["Zr", "2d", 0.5, 0, 0.5], ["Au", "4h", 0, 0.2483, 0.5], ["Au", "8l", 0, 0.2471, 0.1653]], "relaxed_in": "r²SCAN", "starting_structure": "a calculated one from the Alexandria database"}, "ground_state": {"method": "r²SCAN", "program": "dft", "energy_above_hull_meV_per_atom": 31, "magnetic_order": "none"}, "notes_on_the_results": {"notes": ["At Au1, a coarser mesh of k-points changes the gradient by 24%.", "At Au2, a coarser mesh of k-points changes the gradient by 14%.", "By Löwdin's projections, Au1's d orbitals hold 9.73 electrons, and dxy + dx²−y² − (dxz + dyz)/2 − dz² is −0.04, with z along the axis of Vzz; Au2's d orbitals hold 9.78 electrons, and dxy + dx²−y² − (dxz + dyz)/2 − dz² is +0.04, with z along the axis of Vzz. These counts move charge from anions to cations, so they compare only between sites with like neighbours, and to about 0.03 electron. A positive imbalance makes Vzz more positive, but uneven p orbitals, which aren't counted, often outweigh it.", "At Mg1, Mg2, Mg3 and Zr, a coarser mesh of k-points may change the gradient by up to a quarter, or by 0.04 × 10²¹ V/m² where it is small.", "The remaining notes are on the crystal's structure and ground state.", "The crystal's relaxation began in space group C2/m with 12 atoms in the primitive cell, and ended within 0.03 Å of the higher symmetry of space group Immm."]}, "run_times": {"this_property": ["r²SCAN single point with electric field gradients, 2 runs (12 atoms, 800 eV cutoff): 40 s (432 k-points) and 1.7 min (960 k-points) on 16 vCPUs.", "r²SCAN single point (12 atoms, 432 k-points): 48 s on 16 vCPUs (Intel Xeon).", "Together these used 51 vCPU-minutes."]}}